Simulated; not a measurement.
{"material": "amorphous Al₃₆Mg₂₉Hf₂₅Ti₁₀ oxide", "family": "amorphous high-κ oxides", "design": {"base": "Al", "second": "Mg", "second_percent": 29, "third": "Ti", "third_percent": 10, "fourth": "Hf", "fourth_percent": 25, "nitrogen": 0}, "nominal_atomic_percent": {"Al": 14.23, "Hf": 9.88, "Mg": 11.46, "O": 60.47, "Ti": 3.95}, "method": "One cell of this glass, which learned potentials quenched from the melt and DFT then relaxed. One cell's values scatter about the glass's. Springs kept the hot anions from pairing. So fast a quench leaves more disorder than a real glass has, and the composition may really crystallise or unmix. VASP then calculated the cells in r²SCAN+rVV10 at one k-point, without spin. A cell counts as relaxed if no force is over 0.15 eV/Å. A learned potential proposes how the ions follow a strain or a field, and directions in which it slides are pinned. That can leave one cell's modulus a fifth too high. The moduli are Voigt's averages, an upper bound. Neighbours are counted within 1.32 times the cation's usual distance to its three nearest anions, and their means are over the cations. The mean bond length averages each kind of bond's median. The formation energy is from the elements' crystals and molecules, whose runs had their own cutoff and k-meshes, with no correction. The electrons' responses are plain r²SCAN's. The spectrum is of independent electrons on a finer mesh, with the empty bands raised by HSE06's shift. Tauc's line is fitted where α is 30,000 to 200,000 per cm, and no gap is given where it ends well below the cells' lowest transitions. The index is at 633 nm, from ε∞ in a finite field, with that spectrum's dispersion.", "check_against_measurements": {"summary": "Against measurements on dense films and bulk glasses of oxides and oxynitrides, this method's mean error, and its root-mean-square error in a change, were: density 1% low and 5% (45 cases); Young's modulus 18% low and 21% (29 cases); index 1% high and 3% (34 cases); dielectric constant κ 3% low and 37% (76 cases); Tauc gap 13% low and 23% (31 cases, and 1 with no value). Over amorphous materials of all sorts, they were 1% high and 2% for 50 bond lengths, and 1% high and 13% for 53 coordination numbers. No formation energy or thermal conductivity was compared.", "properties": {"density": {"bar": "met", "least_change_taken_as_resolved": "12%"}, "Young's modulus": {"bar": "missed, with an error in a change of 21% (23% among films), against a bar of 11% and 64% for predicting no change", "least_change_taken_as_resolved": "26%"}, "refractive index": {"bar": "missed, with an error in a change of 4.1% among films, against a bar of 3.5% and 19% for predicting no change", "least_change_taken_as_resolved": "7%"}, "dielectric constant κ": {"bar": "missed, with an error in a change of 37% (45% among films), against a bar of 15% and 90% for predicting no change", "least_change_taken_as_resolved": "57%"}, "Tauc gap": {"bar": "missed, with an error in a change of 23%, against a bar of 9% and 39% for predicting no change", "least_change_taken_as_resolved": "26%"}, "mean bond length": {"bar": "missed, with an error in a change of 2.7% among films, against a bar of 2% and 22% for predicting no change", "least_change_taken_as_resolved": "4%"}, "mean coordination number": {"bar": "missed, with an error in a change of 13% (15% among films), against a bar of 10% and 69% for predicting no change", "least_change_taken_as_resolved": "17%"}}}, "atoms_in_the_cell": {"Al": 14, "Hf": 10, "Mg": 12, "O": 61, "Ti": 4}, "density_g_per_cm3": 5.474, "youngs_modulus_gpa": 162.529, "mean_coordination": 5.525, "mean_bond_length_angstrom": 1.994, "formation_energy_ev_per_atom": -3.335, "static_dielectric_constant": 15.044, "refractive_index": 1.898, "tauc_gap_ev": 4.788, "bulk_modulus_gpa": 133.275, "shear_modulus_gpa": 62.668, "electronic_dielectric_constant": 3.511, "hse06_gap_between_levels_at_gamma_ev": 4.758, "failures": [], "structure_from_the_learned_potential": {"cubic_cell_side_angstrom": 10.332, "positions_angstrom": {"Al": [[5.479, 2.164, 5.676], [1.0, 7.286, 2.094], [2.599, 3.3, 5.538], [9.888, 6.86, 6.661], [6.644, 4.534, 6.206], [2.042, 6.431, 5.322], [1.389, 7.581, 8.392], [9.379, 10.128, 9.011], [6.476, 9.05, 9.79], [5.897, 2.673, 8.239], [6.517, 10.052, 7.366], [3.048, 0.466, 4.714], [8.879, 5.285, 1.807], [7.904, 6.346, 4.652]], "Hf": [[6.11, 3.78, 0.779], [4.782, 5.592, 4.004], [6.586, 7.309, 1.855], [8.732, 9.976, 1.975], [3.681, 6.706, 0.772], [5.492, 0.611, 2.22], [3.453, 4.981, 8.268], [3.819, 0.415, 8.957], [4.142, 8.113, 6.886], [1.02, 2.633, 8.392]], "Mg": [[1.504, 10.049, 6.988], [8.803, 4.344, 8.671], [9.926, 4.025, 5.393], [9.121, 7.298, 9.894], [1.099, 4.938, 0.165], [9.024, 2.332, 0.849], [3.243, 8.386, 3.407], [3.247, 2.496, 0.581], [1.187, 9.74, 0.611], [7.497, 3.084, 3.768], [8.726, 1.828, 6.783], [0.071, 8.712, 4.676]], "O": [[7.407, 1.204, 1.84], [4.784, 5.022, 10.044], [10.196, 0.837, 7.852], [7.823, 8.584, 0.72], [10.186, 6.312, 1.01], [5.482, 7.512, 0.128], [5.372, 1.151, 7.261], [5.344, 10.104, 0.454], [3.717, 2.024, 5.193], [6.211, 6.22, 5.201], [0.448, 5.731, 5.632], [10.085, 6.334, 8.342], [2.545, 0.71, 0.102], [7.913, 3.749, 1.881], [10.093, 3.516, 9.959], [0.644, 8.275, 6.676], [2.428, 8.188, 1.354], [3.727, 7.131, 5.008], [2.161, 3.848, 7.095], [8.12, 6.505, 2.92], [9.616, 0.479, 0.259], [8.964, 2.279, 4.854], [7.581, 10.232, 8.844], [7.911, 0.133, 6.336], [4.925, 6.524, 7.955], [1.957, 3.018, 1.901], [1.26, 0.187, 4.828], [2.327, 6.409, 9.599], [9.031, 10.043, 4.051], [5.697, 3.752, 4.704], [6.788, 9.109, 2.983], [2.288, 5.667, 1.943], [7.364, 5.299, 7.69], [1.445, 7.456, 3.868], [2.442, 1.288, 7.764], [8.133, 4.686, 5.086], [4.714, 2.23, 9.512], [2.723, 8.875, 8.352], [1.163, 2.909, 4.595], [4.658, 7.322, 2.634], [3.292, 9.626, 5.939], [4.953, 3.96, 7.254], [5.7, 5.265, 2.218], [5.97, 8.966, 5.931], [7.608, 5.813, 0.323], [2.536, 6.56, 7.106], [0.166, 8.718, 9.354], [6.239, 1.094, 4.383], [5.258, 9.234, 8.373], [10.153, 4.604, 2.923], [9.838, 3.383, 7.281], [2.373, 3.736, 9.564], [2.889, 4.79, 4.547], [8.77, 7.583, 5.469], [6.999, 2.799, 6.705], [7.169, 3.191, 9.457], [4.93, 2.505, 1.809], [0.056, 8.813, 2.087], [10.045, 1.458, 2.39], [3.786, 10.262, 3.234], [7.408, 7.728, 8.727]], "Ti": [[7.166, 9.831, 4.811], [10.276, 1.348, 4.085], [1.552, 4.192, 3.035], [6.456, 6.265, 8.965]]}}, "structure_relaxed_by_dft": {"cubic_cell_side_angstrom": 10.318, "positions_angstrom": {"Al": [[5.474, 2.158, 5.649], [1.013, 7.268, 2.089], [2.604, 3.303, 5.559], [9.868, 6.861, 6.658], [6.621, 4.535, 6.181], [2.036, 6.419, 5.315], [1.401, 7.565, 8.397], [9.371, 10.117, 9.006], [6.469, 9.037, 9.773], [5.892, 2.678, 8.21], [6.513, 10.038, 7.356], [3.045, 0.475, 4.725], [8.847, 5.284, 1.772], [7.889, 6.331, 4.643]], "Hf": [[6.061, 3.716, 0.742], [4.758, 5.589, 3.981], [6.58, 7.327, 1.838], [8.737, 9.979, 1.97], [3.732, 6.615, 0.819], [5.491, 0.599, 2.235], [3.441, 4.979, 8.262], [3.83, 0.409, 8.935], [4.141, 8.096, 6.87], [1.017, 2.626, 8.406]], "Mg": [[1.509, 10.037, 6.995], [8.804, 4.363, 8.674], [9.908, 4.014, 5.42], [9.108, 7.292, 9.884], [1.11, 4.928, 0.198], [9.009, 2.34, 0.865], [3.225, 8.388, 3.376], [3.226, 2.469, 0.593], [1.218, 9.691, 0.603], [7.5, 3.08, 3.753], [8.71, 1.827, 6.785], [0.077, 8.707, 4.674]], "O": [[7.399, 1.227, 1.843], [4.788, 5.002, 9.981], [10.191, 0.83, 7.842], [7.823, 8.587, 0.707], [10.178, 6.313, 1.01], [5.48, 7.496, 0.113], [5.364, 1.149, 7.26], [5.347, 10.09, 0.456], [3.714, 2.027, 5.2], [6.195, 6.204, 5.18], [0.434, 5.727, 5.625], [10.073, 6.333, 8.338], [2.533, 0.708, 0.084], [7.848, 3.763, 1.868], [10.077, 3.524, 9.972], [0.647, 8.269, 6.671], [2.456, 8.142, 1.363], [3.718, 7.129, 4.992], [2.142, 3.851, 7.11], [8.072, 6.475, 2.907], [9.604, 0.496, 0.259], [8.954, 2.276, 4.851], [7.577, 10.222, 8.831], [7.9, 0.14, 6.322], [4.928, 6.507, 7.921], [1.952, 3.006, 1.918], [1.263, 0.179, 4.834], [2.355, 6.393, 9.599], [9.027, 10.034, 4.054], [5.686, 3.749, 4.656], [6.798, 9.12, 2.967], [2.277, 5.64, 1.972], [7.369, 5.3, 7.655], [1.433, 7.441, 3.867], [2.447, 1.3, 7.756], [8.122, 4.672, 5.07], [4.734, 2.251, 9.52], [2.727, 8.871, 8.349], [1.157, 2.911, 4.626], [4.685, 7.359, 2.657], [3.308, 9.643, 5.965], [4.943, 3.96, 7.219], [5.54, 5.283, 2.095], [5.968, 8.942, 5.929], [7.63, 5.823, 0.313], [2.53, 6.56, 7.097], [0.172, 8.709, 9.349], [6.232, 1.069, 4.376], [5.255, 9.22, 8.359], [10.118, 4.575, 2.878], [9.817, 3.371, 7.294], [2.374, 3.728, 9.579], [2.885, 4.788, 4.568], [8.745, 7.58, 5.461], [6.98, 2.794, 6.666], [7.168, 3.208, 9.412], [4.893, 2.475, 1.82], [0.065, 8.804, 2.08], [10.04, 1.463, 2.395], [3.777, 10.264, 3.239], [7.402, 7.723, 8.706]], "Ti": [[7.171, 9.785, 4.809], [10.265, 1.344, 4.092], [1.525, 4.169, 3.058], [6.449, 6.251, 8.932]]}}, "run_times": ["melt and quench on the learned potential PET-MAD-S 1.6 (with VASP's single points, to correct its pressure), 6 runs (96 to 101 atoms): 5,553 to 8,705 s each on 4 vCPUs (AMD EPYC).", "r²SCAN+rVV10 relaxation in VASP, 6 runs (96 to 101 atoms): 369 to 805 s each on 16 vCPUs (AMD EPYC).", "r²SCAN response to a field in VASP, 4 runs (96 to 101 atoms): 717 to 1,327 s each on 16 vCPUs (AMD EPYC, Intel Xeon).", "r²SCAN+rVV10 force constants in VASP, 4 runs (96 to 101 atoms): 701 to 838 s each on 16 vCPUs (AMD EPYC).", "r²SCAN+rVV10 elastic constants in VASP, 6 runs (96 to 101 atoms): 942 to 1,488 s each on 16 vCPUs (AMD EPYC).", "HSE06 levels in VASP, 4 runs (96 to 101 atoms): 104 to 256 s each on 16 vCPUs (AMD EPYC, Intel Xeon).", "r²SCAN optical spectrum in VASP, 4 runs (96 to 101 atoms): 516 to 797 s each on 16 vCPUs (AMD EPYC, Intel Xeon)."]}